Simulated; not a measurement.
{"series": "A molecule breaks one of a surface atom's bonds (the etchant: H₂O; the proton's relay: none; the surface: β-Si₃N₄(0001) with 6.0 OH and 6.0 NH per nm²; the site: 1; the atom's end groups: F; the atom's bonds to the solid: 3; the kind of bond: one to the solid)", "what_changes": "the bond", "about": "These values are gathered from the members' own records, and the series may have further members that aren't given here. A pair of members is compared in the methods that have both. The methods disagree on it if two put it in opposite orders, each by more than any stated margin, and it's otherwise too close to tell if one is within that margin. Signs are counted likewise. A percentage is null where the mean size is within the margin. Agreement between methods doesn't show that they're right.", "quantities": [{"quantity": "the adsorption energy, in eV", "methods_and_checks": ["Plane-wave PAW DFT on slabs in VASP 6.6.1, with no zero-point terms. A learned potential proposed the structures, r²SCAN+rVV10 converged them, and any other method is a single point on those. Where 17 saddles from the same search were set against experiments, mostly for small molecules on silicon and metals, r²SCAN+rVV10's energy from the gas was off by 0.38 eV on average (70% of their mean size), and too low in 16. Against seven measured activation energies of eliminations from silanes, halodisilanes and germanes in the gas, r²SCAN+rVV10 with zero-point terms was off by 0.18 eV on average (8%), and missed our mark on the changes between like reactions (0.28 eV off, or about 100% of their mean size). On those molecules ωB97M-V (7%) and CCSD(T) (5%) met our marks. The highest step of one atom's removal didn't predict the measured activation energies of eight whole etches of Si and SiO₂, and missed our mark. Three of those, all by halogens or their atoms, had a stage for which no path to a stable product was found, and the other five were off by 0.8 eV on average (about 80%). These checks, and any counts of repeated searches, are from calculations in our DFT code, another code. The quickest 26 of 28 steps that were searched afresh in both codes had the same sort of outcome, though in one a search found only a part of the path. Their r²SCAN+rVV10 barriers and other energies differed by a mean 0.018 eV (under 2%), and by at most 0.05 eV but for two reaction energies (0.13 and 0.28 eV), whose searches probably found different products. The other 2 weren't compared. RPBE has no dispersion term, so can put a state that dispersion binds, as it does a large adsorbed molecule, far too high. The methods' agreement is therefore also counted without it. A value “on a cluster” is a hybrid's on the slab, corrected to the named method on a cluster that is cut from it, and so isn't independent of that hybrid's."], "members": [{"member": "to *N (a back bond)", "note": "Its own record lists a doubt. Its path starts with one bond already parted, for which no saddle was located.", "r²SCAN+rVV10": -0.58, "CCSD(T) on a cluster": -0.51, "HSE06-D3(BJ)": -0.53, "rev-vdW-DF2": -0.52, "RPBE": -0.17, "ωB97M-V on a cluster": -0.52}, {"member": "to *NH (a back bond)", "note": "Its own record lists a doubt. The bond may stay as a dative one, so this is an addition across it.", "r²SCAN+rVV10": -0.61, "CCSD(T) on a cluster": -0.53, "HSE06-D3(BJ)": -0.55, "rev-vdW-DF2": -0.54, "RPBE": -0.18, "ωB97M-V on a cluster": -0.54}], "agreement": {"margin": 0.03, "all methods but CCSD(T) on a cluster and RPBE and ωB97M-V on a cluster": {"on_each_member's_sign": {"agree": 2, "disagree": 0}, "on_each_pair's_order": {"agree": 0, "disagree": 0, "too_close_to_tell": 1}}, "all methods": {"on_each_member's_sign": {"agree": 2, "disagree": 0}, "on_each_pair's_order": {"agree": 0, "disagree": 0, "too_close_to_tell": 1}}, "HSE06-D3(BJ) against r²SCAN+rVV10": {"on_each_member's_sign": {"agree": 2, "disagree": 0}, "on_each_pair's_order": {"agree": 0, "disagree": 0, "too_close_to_tell": 1}, "mean_difference": 0.055, "mean_absolute_difference_as_percent_of_the_mean_size": 9.2, "mean_absolute_difference_in_changes_between_members_as_percent_of_their_mean_size": 33.3}, "rev-vdW-DF2 against r²SCAN+rVV10": {"on_each_member's_sign": {"agree": 2, "disagree": 0}, "on_each_pair's_order": {"agree": 0, "disagree": 0, "too_close_to_tell": 1}, "mean_difference": 0.065, "mean_absolute_difference_as_percent_of_the_mean_size": 10.9, "mean_absolute_difference_in_changes_between_members_as_percent_of_their_mean_size": 33.3}, "CCSD(T) on a cluster against r²SCAN+rVV10": {"on_each_member's_sign": {"agree": 2, "disagree": 0}, "on_each_pair's_order": {"agree": 0, "disagree": 0, "too_close_to_tell": 1}, "mean_difference": 0.075, "mean_absolute_difference_as_percent_of_the_mean_size": 12.6, "mean_absolute_difference_in_changes_between_members_as_percent_of_their_mean_size": 33.3}, "RPBE against r²SCAN+rVV10": {"on_each_member's_sign": {"agree": 2, "disagree": 0}, "on_each_pair's_order": {"agree": 0, "disagree": 0, "too_close_to_tell": 1}, "mean_difference": 0.42, "mean_absolute_difference_as_percent_of_the_mean_size": 70.6, "mean_absolute_difference_in_changes_between_members_as_percent_of_their_mean_size": 66.7}, "ωB97M-V on a cluster against r²SCAN+rVV10": {"on_each_member's_sign": {"agree": 2, "disagree": 0}, "on_each_pair's_order": {"agree": 0, "disagree": 0, "too_close_to_tell": 1}, "mean_difference": 0.065, "mean_absolute_difference_as_percent_of_the_mean_size": 10.9, "mean_absolute_difference_in_changes_between_members_as_percent_of_their_mean_size": 33.3}}}, {"quantity": "the reaction energy, in eV", "methods_and_checks": ["Plane-wave PAW DFT on slabs in VASP 6.6.1, with no zero-point terms. A learned potential proposed the structures, r²SCAN+rVV10 converged them, and any other method is a single point on those. Where 17 saddles from the same search were set against experiments, mostly for small molecules on silicon and metals, r²SCAN+rVV10's energy from the gas was off by 0.38 eV on average (70% of their mean size), and too low in 16. Against seven measured activation energies of eliminations from silanes, halodisilanes and germanes in the gas, r²SCAN+rVV10 with zero-point terms was off by 0.18 eV on average (8%), and missed our mark on the changes between like reactions (0.28 eV off, or about 100% of their mean size). On those molecules ωB97M-V (7%) and CCSD(T) (5%) met our marks. The highest step of one atom's removal didn't predict the measured activation energies of eight whole etches of Si and SiO₂, and missed our mark. Three of those, all by halogens or their atoms, had a stage for which no path to a stable product was found, and the other five were off by 0.8 eV on average (about 80%). These checks, and any counts of repeated searches, are from calculations in our DFT code, another code. The quickest 26 of 28 steps that were searched afresh in both codes had the same sort of outcome, though in one a search found only a part of the path. Their r²SCAN+rVV10 barriers and other energies differed by a mean 0.018 eV (under 2%), and by at most 0.05 eV but for two reaction energies (0.13 and 0.28 eV), whose searches probably found different products. The other 2 weren't compared. RPBE has no dispersion term, so can put a state that dispersion binds, as it does a large adsorbed molecule, far too high. The methods' agreement is therefore also counted without it. A value “on a cluster” is a hybrid's on the slab, corrected to the named method on a cluster that is cut from it, and so isn't independent of that hybrid's."], "members": [{"member": "to *N (a back bond)", "note": "Its own record lists a doubt. It's to the lowest product found, which is at another bond or site than the path. The path's own is +0.37 eV in r²SCAN+rVV10. ", "r²SCAN+rVV10": -0.05, "HSE06-D3(BJ)": 0.09, "rev-vdW-DF2": 0.06, "RPBE": 0.46}, {"member": "to *NH (a back bond)", "note": "Its own record lists a doubt. The bond may stay as a dative one, so this is an addition across it.", "r²SCAN+rVV10": 0.54, "CCSD(T) on a cluster": 0.7, "HSE06-D3(BJ)": 0.67, "rev-vdW-DF2": 0.57, "RPBE": 1.26, "ωB97M-V on a cluster": 0.65}], "agreement": {"margin": 0.03, "all methods but RPBE and CCSD(T) on a cluster and ωB97M-V on a cluster": {"on_each_member's_sign": {"agree": 1, "disagree": 1}, "on_each_pair's_order": {"agree": 1, "disagree": 0}}, "all methods": {"on_each_member's_sign": {"agree": 1, "disagree": 1}, "on_each_pair's_order": {"agree": 1, "disagree": 0}}, "HSE06-D3(BJ) against r²SCAN+rVV10": {"on_each_member's_sign": {"agree": 1, "disagree": 1}, "on_each_pair's_order": {"agree": 1, "disagree": 0}, "mean_difference": 0.135, "mean_absolute_difference_as_percent_of_the_mean_size": 45.8, "mean_absolute_difference_in_changes_between_members_as_percent_of_their_mean_size": 1.7}, "rev-vdW-DF2 against r²SCAN+rVV10": {"on_each_member's_sign": {"agree": 1, "disagree": 1}, "on_each_pair's_order": {"agree": 1, "disagree": 0}, "mean_difference": 0.07, "mean_absolute_difference_as_percent_of_the_mean_size": 23.7, "mean_absolute_difference_in_changes_between_members_as_percent_of_their_mean_size": 13.6}, "RPBE against r²SCAN+rVV10": {"on_each_member's_sign": {"agree": 1, "disagree": 1}, "on_each_pair's_order": {"agree": 1, "disagree": 0}, "mean_difference": 0.615, "mean_absolute_difference_as_percent_of_the_mean_size": 208.5, "mean_absolute_difference_in_changes_between_members_as_percent_of_their_mean_size": 35.6}}}]}